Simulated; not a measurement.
{"formula": "HfS2", "space_group": "P-3m1", "property": "lattice thermal conductivity", "of": {"temperature_K": 300}, "method": {"name": "the phonons' Boltzmann equation with three-phonon, four-phonon and isotope scattering, and wave-like tunnelling between branches, on forces from r²SCAN+rVV10", "program": "The DFT code, phono3py 4.13 and FourPhonon 1.3, with our own scripts for the force constants", "known_error": "In our test of r²SCAN+rVV10 near 300 K on 14 crystals of layers or chains, and none of molecules, it was typically a factor of 1.4 from the measured value, and mostly too high."}, "notes": ["The conductivity is a mean over directions, for the perfect lattice as it is at 0 K, whether or not that survives to this temperature.", "The force constants were fitted to the forces in 96 randomly displaced supercells, with Born charges found by perturbation theory with r²SCAN.", "Across weak bonds the value is the least sure: in three layered crystals, other random supercells moved it by 11 to 24%, and the ratio of the best direction to the worst by up to 37%.", "The strongest bonds set the cubic forces' share, which says little of a loosely held atom.", "The carriers' medians are weighted by the heat that each mode carries, and that of the free path needn't be the product of the other two. These medians follow whichever modes still carry the heat, so more scattering can raise them.", "The carriers' speed along a direction is only its part that way, and the figures that name no direction are of the mean.", "Branches are counted from the lowest at each wavevector.", "The phonons' mesh has 5,733 wavevectors, and a listed mode's share of the heat is that of all its equivalent wavevectors together. The modes nearest Γ also stand for the longer waves that the mesh misses, so their shares, and those of the lowest frequencies, depend on the mesh.", "Tunnelling between branches is in the conductivity, and is left out of the shares of the heat and of the medians. Tunnelling isn't calculated again for any figure in grains, with one isotope or without four-phonon scattering.", "The grains' walls are taken to scatter every phonon.", "Wavevectors q are in the reciprocal axes of the conventional cell.", "The values leave out spin–orbit coupling.", "The remaining notes are on the crystal's structure and ground state.", "The gap in r²SCAN+rVV10 is typically 20 to 30% too narrow, by our tests."], "caution": "The crystal's structure or ground state is in some doubt; see the notes after the results.", "values": {"conductivity_W_per_m_K": 14, "conductivity_by_axis_W_per_m_K": {"a": 19, "b": 19, "c": 3.0}, "isotopically_pure_conductivity_W_per_m_K": 14, "conductivity_in_100_nm_grains_W_per_m_K": 6.6, "lattice_thermal_diffusivity_mm2_per_s": 8.2, "isochoric_heat_capacity_MJ_per_m3_K": 1.67, "heat_carriers": {"median_free_path_nm": 91, "median_speed_km_per_s": 3.1, "median_lifetime_ps": 27, "percent_of_heat_capacity_that_carries_half_the_heat": 1.7}, "heat_carriers_along_the_best_direction": {"median_speed_km_per_s": 2.5, "median_lifetime_ps": 24, "percent_of_heat_capacity_that_carries_half_the_heat": 0.98}, "heat_carriers_along_the_worst_direction": {"median_speed_km_per_s": 1.4, "median_lifetime_ps": 81, "percent_of_heat_capacity_that_carries_half_the_heat": 0.23}, "frequency_below_which_heat_is_carried_cm-1": {"50%": 45, "90%": 119}, "percent_of_heat_by_frequency_cm-1": {"0 to 20": 10, "20 to 40": 35, "40 to 60": 13, "60 to 80": 8, "80 to 100": 14, "100 to 120": 10, "120 to 140": 5, "over 140": 5}, "percent_of_heat_by_branch": {"1": 17, "2": 27, "3": 53, "4": 1, "5": 1, "6": 0, "7 to 9": 1}, "modes_that_carry_the_most_heat": [{"branch": 3, "at": "q = (1/21, 0, 0)", "equivalent_wavevectors": 6, "frequency_cm-1": 25, "speed_km_per_s": 4.9, "lifetime_ps": 220, "percent_of_heat": 5.1}, {"branch": 3, "at": "q = (1/21, 0, 1/13)", "equivalent_wavevectors": 6, "frequency_cm-1": 25, "speed_km_per_s": 4.8, "lifetime_ps": 250, "percent_of_heat": 4.5}, {"branch": 3, "at": "q = (0, 1/21, 1/13)", "equivalent_wavevectors": 6, "frequency_cm-1": 26, "speed_km_per_s": 4.8, "lifetime_ps": 160, "percent_of_heat": 3.0}, {"branch": 2, "at": "q = (1/21, 0, 0)", "equivalent_wavevectors": 6, "frequency_cm-1": 16, "speed_km_per_s": 3.1, "lifetime_ps": 290, "percent_of_heat": 2.6}, {"branch": 2, "at": "q = (0, 1/21, 1/13)", "equivalent_wavevectors": 6, "frequency_cm-1": 16, "speed_km_per_s": 2.9, "lifetime_ps": 330, "percent_of_heat": 2.2}, {"branch": 3, "at": "q = (1/21, 0, 2/13)", "equivalent_wavevectors": 6, "frequency_cm-1": 27, "speed_km_per_s": 4.1, "lifetime_ps": 180, "percent_of_heat": 1.9}, {"branch": 3, "at": "q = (0, 1/21, 2/13)", "equivalent_wavevectors": 6, "frequency_cm-1": 29, "speed_km_per_s": 4.3, "lifetime_ps": 110, "percent_of_heat": 1.3}, {"branch": 2, "at": "q = (1/21, 0, 1/13)", "equivalent_wavevectors": 6, "frequency_cm-1": 18, "speed_km_per_s": 2.9, "lifetime_ps": 170, "percent_of_heat": 1.2}], "heat_capacity_weighted_anharmonic_linewidth_percent_of_frequency": 2.8, "cubic_forces_at_classical_thermal_displacements_percent_of_harmonic": 17, "four_phonon_percent_of_heat_carrying_phonons_scattering": 6, "tunnelling_percent_of_conductivity": 1}, "structure": {"cell": {"a": 3.63, "c": 5.879}, "sites": [["Hf", "1a", 0, 0, 0], ["S", "2d", "1/3", "2/3", 0.2446]], "relaxed_in": "r²SCAN+rVV10", "starting_structure": "a calculated one from the Materials Project"}, "ground_state": {"method": "r²SCAN+rVV10", "program": "dft", "energy_above_hull_meV_per_atom": 0, "magnetic_order": "none"}, "notes_on_the_results": {"notes": ["The conductivity would be 7% higher without four-phonon scattering, and 7% lower in the relaxation-time approximation.", "Our own correction for the longest sound waves, which phono3py's mesh samples poorly, gives 8% of the conductivity.", "A separate calculation of its harmonic spectrum, by frozen waves, found no imaginary mode at its own wavevectors.", "The remaining notes are on the crystal's structure and ground state.", "Only estimates put some other structures of this formula higher, so one may still be lower. They rest on stored DFT results in the DFT code's r²SCAN, shifted by a fit to the scale of the DFT code's r²SCAN+rVV10. Only the shift depends on structures that a learned potential relaxed."]}, "run_times": {"this_property": ["Drawing of randomly displaced supercells: 1 s on 4 vCPUs (AMD EPYC).", "r²SCAN+rVV10 single point, 46 runs: from 13 s (24 atoms, 18 k-points) to 43 s (30 atoms, 3×3×3 k-mesh) on 16 vCPUs, summing to 19 min.", "r²SCAN+rVV10 single point, 54 runs: from 36 s (18 atoms, 18 k-points) to 96 s (30 atoms, 2×2×2 k-mesh) on 4 vCPUs, summing to 54 min.", "r²SCAN DFPT permittivity and Born charges with their ground state (3 atoms, 288 k-points, 288-point k-mesh for the field's response in a reduced basis): 1.7 min on 4 vCPUs (AMD EPYC).", "phono3py and FourPhonon, phonon Boltzmann transport with three-phonon scattering and randomly sampled four-phonon processes, after a fit of force constants to given forces (3 atoms, 5,733 three-phonon q-points): 12 min on 16 vCPUs (AMD EPYC).", "Together these used 12 vCPU-hours."]}}